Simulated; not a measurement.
{"formula": "SnNb2O6", "space_group": "C2/c", "property": "relaxed structure and ground state", "method": {"name": "BEEF-vdW", "program": "VASP 6.6.1", "in_general": "The crystal is relaxed with density functional theory in VASP, a plane-wave PAW code, using BEEF-vdW, a nonlocal van der Waals functional that was trained on molecules, solids and surfaces, with spin. DFT starts from a learned potential's guess (PET-MAD or PET-OMat) where that lies near the starting structure, and from the starting structure too where the guess goes far. A few collinear magnetic orders are tried wherever a moment survives, and the relaxation keeps the starting symmetry unless such an order lowers it. All this is at 0 K, for perfectly ordered crystals, without zero-point energy, spin–orbit coupling or a Hubbard U. VASP gives the energies, forces and stresses, and our own optimiser moves the atoms and the cell, with the stress corrected for the finite cutoff."}, "values": {"volume_Å3_per_atom": 13.61, "density_g_per_cm3": 5.43, "formation_energy_eV_per_atom": -2.392, "band_gap_eV": 2.07, "least_direct_gap_eV": 2.16, "magnetic_order": "none"}, "structure": {"cell": {"a": 17.376, "b": 4.941, "c": 5.71, "beta": 92.04}, "sites": [["Sn", "4e", 0, 0.2272, 0.25], ["Nb", "8f", 0.1706, 0.2418, 0.6777], ["O", "8f", 0.074, 0.0844, 0.5966], ["O", "8f", 0.1436, 0.464, 0.9191], ["O", "8f", 0.2194, 0.0543, 0.3522]], "relaxed_in": "BEEF-vdW", "starting_structure": "a measured one from the Crystallography Open Database", "before_relaxation": {"space_group": "C2/c", "cell": {"a": 17.093, "b": 4.877, "c": 5.558, "beta": 90.85}, "sites": [["Sn", "4e", 0, 0.2405, 0.25], ["Nb", "8f", 0.1699, 0.2419, 0.6723], ["O", "8f", 0.0731, 0.0799, 0.5987], ["O", "8f", 0.1426, 0.4581, 0.9308], ["O", "8f", 0.2192, 0.0632, 0.3527]]}}, "measured": ["Measured at an unlisted temperature: a = 17.093 Å, b = 4.877 Å, c = 5.558 Å and β = 90.85° (Ercit and Černý, The Canadian Mineralogist 26, 899, 1988; COD 9004194). The relaxed volume is 5.8% larger. In the measured cell, the relaxed fractional coordinates put every atom within 0.08 Å of its measured place."], "notes_on_the_results": {"notes": ["Relaxed SnNb₂O₆: space group C2/c, 18 atoms in the primitive cell, 13.61 Å³ per atom, 5.43 g/cm³", "Neighbours: Sn has 4 O (2 at 2.21 and 2 at 2.43 Å) [SnO₄, all to one side, with angles of 77, 80, 92 and 146°]. Nb has 6 O at 1.84 to 2.27 Å [NbO₆ octahedron, uneven bonds, angles 77 to 101°]. O1 has 1 Nb at 1.89 Å and 2 Sn at 2.21 and 2.43 Å. O2 has 2 Nb at 1.84 and 2.11 Å (152° apart). O3 has 3 Nb (1 at 1.95, 1 at 2.17 and 1 at 2.27 Å). The shortest Nb–Nb distance is 3.48 Å, Sn–Sn 3.63 Å and Sn–Nb 3.77 Å.", "Formation energy: −2.392 eV per atom, from grey Sn (space group Fd-3m), bcc Nb (space group Im-3m) and O₂ molecules.", "Magnetism: no moments survive from a start with parallel spins.", "Band gap (BEEF-vdW): 2.07 eV, indirect, from the zone-boundary point k = (1, 0, 0) to a point near k = (1, 0.27, −0.18). The least direct gap is 2.16 eV, at a point near k = (0.96, 0.22, 0.07). Here k is in the reciprocal axes of the conventional cell."]}, "run_times": {"this_calculation": ["VASP, BEEF-vdW single point, 2 runs (18 atoms): 61 s (25 k-points, spin-polarised, light settings) and 2.8 min (100 k-points) on 32 vCPUs.", "The learned potential PET-OMat, finite-difference Hessian to precondition DFT's relaxation (18 atoms): 14 s on 4 vCPUs (Intel Xeon).", "VASP, BEEF-vdW relaxation (18 atoms, 25 k-points, 4 steps): 3.5 min on 32 vCPUs (Intel Xeon).", "VASP, BEEF-vdW single point with band energies (18 atoms, 36 k-points, bands at 123 k-points): 3.7 min on 32 vCPUs (Intel Xeon).", "Together these used 5.9 vCPU-hours."]}}